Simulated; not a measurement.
{"formula": "C14H22O4", "space_group": "P-1", "property": "orbital make-up of the electronic states", "method": {"name": "r²SCAN+rVV10, with Löwdin's projections of the states", "program": "our DFT code", "known_error": "In our tests on 61 crystals, our DFT code and VASP agreed within 0.05 eV on a centre and 1 point on a share nine times in ten, but another choice of orbitals often changes a share by 10 to 60% of itself, and typically moves a centre by 0.1 eV, or by 0.3 for an early metal's d and 0.7 for a metal's p."}, "notes": ["Our DFT code projects the states on free atoms' orbitals, made orthogonal by Löwdin's method, and our own script averages over energy, so counts and shares are approximate.", "A shell's centre is the mean energy of the middle 80% of its filled states, over all its element's atoms, and its marks are the means around their 10% and 90% points. Its count includes its share of the bonds, so a formally empty shell has one too.", "What a shell has below the lowest energy that is counted, as in the 2s bands of N, O and F, is left out, so its count can be short.", "Energies are from the valence-band top, and states are counted down to −12 eV. A shell may have gaps between its marks, so its centre is a mean and needn't be a level. Weight in a distant band can pull a mark far out, and the centre too.", "The shares of the highest filled and the lowest empty state are means over any states that are degenerate with them. Those within 0.3 eV can differ, since a flatter band nearby can outweigh that state.", "The rest of the states lies in shells that aren't named, such as most elements' outer s, or in no orbital, as between the atoms.", "The remaining notes are on the crystal's structure and ground state.", "In a crystal of molecules, the gap in r²SCAN+rVV10 was typically 35 to 45% narrower than by G₀W₀ in our tests."], "values": {"filled_shells": {"C 2p": {"electrons_per_atom": 2.8, "centre_eV": -4.96, "lower_mark_eV": -8.7, "upper_mark_eV": -2.0}, "H 1s": {"electrons_per_atom": 0.7, "centre_eV": -5.07, "lower_mark_eV": -9.5, "upper_mark_eV": -2.8}, "O 2p": {"electrons_per_atom": 4.5, "centre_eV": -4.33, "lower_mark_eV": -9.0, "upper_mark_eV": -0.7}}, "shares_within_0.3_eV_of_the_valence_band_top_percent": {"O 2p": 52, "C 2p": 44, "H 1s": 2, "the rest": 3}, "shares_within_0.3_eV_of_the_conduction_band_bottom_percent": {"C 2p": 65, "O 2p": 27, "H 1s": 4, "the rest": 4}, "shares_of_the_highest_filled_state_percent": {"O 2p": 52, "C 2p": 44, "H 1s": 2, "the rest": 3}, "shares_of_the_lowest_empty_state_percent": {"C 2p": 65, "O 2p": 26, "H 1s": 5, "the rest": 5}}, "structure": {"cell": {"a": 8.214, "b": 9.542, "c": 9.787, "alpha": 65.09, "beta": 85.91, "gamma": 74.61}, "sites": [["C", "2i", 0.029, 0.0468, 0.2588], ["C", "2i", 0.1141, 0.0496, 0.1378], ["C", "2i", 0.1609, 0.5919, 0.2251], ["C", "2i", 0.1566, 0.879, 0.7374], ["C", "2i", 0.1629, 0.1798, 0.5814], ["C", "2i", 0.2378, 0.3657, 0.1436], ["C", "2i", 0.238, 0.7702, 0.8932], ["C", "2i", 0.2591, 0.5271, 0.1183], ["C", "2i", 0.259, 0.0078, 0.6757], ["C", "2i", 0.2801, 0.524, 0.6859], ["C", "2i", 0.3162, 0.6851, 0.6412], ["C", "2i", 0.3444, 0.8346, 0.9363], ["C", "2i", 0.3488, 0.9859, 0.8154], ["C", "2i", 0.3863, 0.7436, 0.4851], ["H", "2i", 0.0547, 0.1089, 0.0251], ["H", "2i", 0.0279, 0.5942, 0.2191], ["H", "2i", 0.0922, -0.0132, 0.3702], ["H", "2i", 0.0666, 0.2244, 0.6465], ["H", "2i", 0.1006, 0.1911, 0.4812], ["H", "2i", 0.1045, 0.3706, 0.1354], ["H", "2i", 0.1717, 0.7119, 0.1993], ["H", "2i", 0.2106, 0.5143, 0.3407], ["H", "2i", 0.1881, 0.5347, 0.6042], ["H", "2i", 0.2485, -0.0072, 0.1482], ["H", "2i", 0.2281, 0.4838, 0.7973], ["H", "2i", 0.2508, 0.2552, 0.5473], ["H", "2i", 0.2873, 0.2779, 0.2567], ["H", "2i", 0.3057, 0.3244, 0.062], ["H", "2i", 0.2998, 0.749, 0.4021], ["H", "2i", 0.3576, 0.9683, 0.6083], ["H", "2i", 0.3923, 0.5244, 0.1228], ["H", "2i", 0.3948, 0.4335, 0.6884], ["H", "2i", 0.4075, 0.8622, 0.4479], ["H", "2i", 0.4073, 0.676, 0.7233], ["H", "2i", 0.4858, 0.8506, 0.0761], ["H", "2i", 0.5067, 0.661, 0.4841], ["O", "2i", 0.1599, 0.7966, 0.644], ["O", "2i", 0.193, 0.6349, 0.9634], ["O", "2i", 0.4165, 0.0834, 0.8233], ["O", "2i", 0.4311, 0.7736, 0.0687]], "relaxed_in": "r²SCAN+rVV10", "starting_structure": "a measured one from the Crystallography Open Database"}, "ground_state": {"method": "r²SCAN+rVV10", "program": "our DFT code", "energy_above_hull_meV_per_atom": 172, "magnetic_order": "none"}, "notes_on_the_results": {"notes": ["The remaining notes are on the crystal's structure and ground state.", "Its volume ends 6% smaller than in the measured structure from which it began. The calculation leaves out thermal and zero-point expansion."]}, "run_times": {"this_property": ["Our DFT code, r²SCAN+rVV10 single point with density of states (80 atoms, 36 k-points, 7×7×7 k-mesh for the density of states): 6.7 min on 16 vCPUs (Intel Xeon)."]}}